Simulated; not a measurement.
{"formula": "Sr4AuGa3", "space_group": "Pmm2", "property": "optical response and colour of a metal", "method": {"name": "r²SCAN", "program": "dft", "known_error": "In our tests on 21 metals, its reflectance near 633 nm missed the measured one by 4 percentage points in the median, but by 19 to 28 in copper, TiN and AuAl₂, and in an earlier test by 38 in VN."}, "notes": ["The spectrum is that of independent particles, without local fields or spin–orbit coupling. The free electrons' damping isn't calculated, but taken as 0.1 eV. The transitions between bands are smeared by 0.1 eV, and their lifetimes, which would smooth peaks and dips, are left out.", "A reflectance is a flat surface's at normal incidence, and the colour is that of its mirror reflection in daylight. They and ε are means over polarisations. The film is free-standing and has that mean ε, and the sunlight is AM1.5G. The sphere is far smaller than the wavelength, and a value for a range is a mean over photon energy.", "The lowest plasmon is taken as the first energy at which ε₁ rises through zero with an ε₂ under 2, or under 5 if that zero is sharp. The strongest peak of energy loss can lie far higher. Over 8 eV ε₁ often grazes zero, so the plasmon can be many eV wide, and another zero could have counted. Its energy hasn't been tested against measurement."], "structure": {"cell": {"a": 4.473, "b": 4.842, "c": 11.381}, "sites": [["Sr", "1a", 0, 0, 0], ["Sr", "1b", 0, 0.5, 0.4978], ["Sr", "1c", 0.5, 0, 0.7146], ["Sr", "1d", 0.5, 0.5, 0.2125], ["Au", "1a", 0, 0, 0.2963], ["Ga", "1b", 0, 0.5, 0.7969], ["Ga", "1c", 0.5, 0, 0.4109], ["Ga", "1d", 0.5, 0.5, 0.9158]], "relaxed_in": "r²SCAN", "starting_structure": "a calculated one from the Alexandria database"}, "values": {"unscreened_plasma_energy_of_free_electrons_eV": 2.88, "least_unscreened_plasma_energy_over_polarisations_eV": 1.52, "polarisation_of_plasmon_and_onset": "along a", "lowest_plasmon_eV": 10.54, "interband_onset_eV": null, "reflectance_percent": {"450 nm": 45, "550 nm": 43, "633 nm": 50, "650 nm": 51}, "permittivity_at_633_nm": {"ε1": -3.5, "ε2": 9.9}, "interband_ε2": {"0.5 eV": 58, "0.75 eV": 31, "1 eV": 20, "1.25 eV": 15, "1.5 eV": 17, "2 eV": 9.5, "3 eV": 5.7, "5 eV": 5.0}, "plasmonic_quality_−ε1/ε2_at_633_nm": 0.35, "colour_CIELAB": {"L*": 72, "a*": 5, "b*": 0, "C*": 5}, "sunlight_absorbed_by_an_opaque_piece_percent": 46, "daylight_through_a_10_nm_film_percent": 45, "width_of_hyperbolic_range_eV": 0.0, "absorption_of_a_small_sphere_in_water_um2_per_um3": {"400 to 700 nm": 28, "700 to 1350 nm": 8.9}, "mean_interband_ε2_from_800_to_2500_nm": 25}, "ground_state": {"method": "r²SCAN", "program": "dft", "energy_above_hull_meV_per_atom": 46, "magnetic_order": "none"}, "notes_on_the_results": {"notes": ["The free electrons' plasma energy is 2.88 eV (3.6 along a, 3.1 along b and 1.5 along c). The plasmon is given for light polarised along a, where the crystal conducts best. With the transitions between bands, the lowest plasmon lies at 10.54 eV, where that polarisation's ε₁ rises through zero and ε₂, with the free electrons' part, is 0.48. By axis, the lowest plasmons are: none under 8 eV along a, none under 8 eV (a zero at 1.90 eV is too damped) along b and 3.38 eV (a zero at 0.15 eV is too damped) along c.", "For light polarised along a, the ε₂ of the transitions between bands is already over 1 at 0.3 eV, the lowest energy that is looked at, so no onset is given. A clear window, in which it stays under 1 just above the plasmon, is looked for only where the plasmon lies under 5 eV.", "At 633 nm, by axis, ε is −6.7 + 7.5i along a, 0.46 + 5.5i along b and −4.2 + 17i along c. Depending on the polarisation, it reflects 62% along a, 31% along b and 56% along c, a contrast of 31 points.", "The absorption of a small sphere of it in water has no strong, clear peak between 0.5 and 5 eV, but rises to 79 μm² per μm³ by 5 eV. The sphere's plasmon needs ε₁ near −3.5 and a small ε₂.", "From 1.91 eV to 5.44 eV, ε₁ is negative for one polarisation and positive for another, and that is the widest of several such stretches. But to count as hyperbolic it has to be larger in size than ε₂ in both, and no such range is 0.05 eV wide. Within that stretch it comes nearest at 3.44 eV, where ε is −2.6 + 4.0i along a, 2.8 + 5.3i along b and 0.93 + 5.0i along c."]}, "run_times": {"this_property": ["r²SCAN single point with independent-particle optics (8 atoms, 252 k-points, 126-point k-mesh for the optics, 138 bands, k·p interpolation between the k-points): 2.2 min on 4 vCPUs (AMD EPYC)."]}}